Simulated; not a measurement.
{"formula": "Sr2Au3Zn5", "space_group": "P-4m2", "property": "optical response and colour of a metal", "method": {"name": "r²SCAN", "program": "dft", "known_error": "In our tests on 21 metals, its reflectance near 633 nm missed the measured one by 4 percentage points in the median, but by 19 to 28 in copper, TiN and AuAl₂, and in an earlier test by 38 in VN."}, "notes": ["The spectrum is that of independent particles, without local fields or spin–orbit coupling. The free electrons' damping isn't calculated, but taken as 0.1 eV. The transitions between bands are smeared by 0.1 eV, and their lifetimes, which would smooth peaks and dips, are left out.", "A reflectance is a flat surface's at normal incidence, and the colour is that of its mirror reflection in daylight. They and ε are means over polarisations. The film is free-standing and has that mean ε, and the sunlight is AM1.5G. The sphere is far smaller than the wavelength, and a value for a range is a mean over photon energy. The dip is the lowest clear local minimum from 390 to 750 nm, and its place is only rough.", "r²SCAN puts the filled d bands of Au too high, so any transitions from them begin too low, in a true metal by some tenths of an eV.", "The lowest plasmon is taken as the first energy at which ε₁ rises through zero with an ε₂ under 2, or under 5 if that zero is sharp. The strongest peak of energy loss can lie far higher. Over 8 eV ε₁ often grazes zero, so the plasmon can be many eV wide, and another zero could have counted. Its energy hasn't been tested against measurement."], "structure": {"cell": {"a": 4.256, "c": 11.574}, "sites": [["Sr", "2g", 0, 0.5, 0.251], ["Au", "1a", 0, 0, 0], ["Au", "2g", 0, 0.5, 0.847], ["Zn", "1b", 0.5, 0.5, 0], ["Zn", "1c", 0.5, 0.5, 0.5], ["Zn", "1d", 0, 0, 0.5], ["Zn", "2g", 0, 0.5, 0.6237]], "relaxed_in": "r²SCAN", "starting_structure": "a calculated one from the Alexandria database"}, "values": {"unscreened_plasma_energy_of_free_electrons_eV": 5.15, "least_unscreened_plasma_energy_over_polarisations_eV": 3.56, "polarisation_of_plasmon_and_onset": "across c", "lowest_plasmon_eV": 9.22, "interband_onset_eV": null, "reflectance_percent": {"450 nm": 60, "550 nm": 75, "633 nm": 69, "650 nm": 68}, "permittivity_at_633_nm": {"ε1": -13, "ε2": 16}, "dip_in_reflectance": {"wavelength_nm": 670, "reflectance_percent": 67}, "interband_ε2": {"0.5 eV": 85, "0.75 eV": 50, "1 eV": 40, "1.25 eV": 32, "1.5 eV": 20, "2 eV": 15, "3 eV": 6.1, "5 eV": 5.7}, "plasmonic_quality_−ε1/ε2_at_633_nm": 0.81, "colour_CIELAB": {"L*": 88, "a*": -6, "b*": 9, "C*": 11}, "sunlight_absorbed_by_an_opaque_piece_percent": 28, "daylight_through_a_10_nm_film_percent": 31, "width_of_hyperbolic_range_eV": 0.0, "absorption_of_a_small_sphere_in_water_um2_per_um3": {"400 to 700 nm": 25, "700 to 1350 nm": 4.0}, "mean_interband_ε2_from_800_to_2500_nm": 42}, "ground_state": {"method": "r²SCAN", "program": "dft", "energy_above_hull_meV_per_atom": 87, "magnetic_order": "none"}, "notes_on_the_results": {"notes": ["The free electrons' plasma energy is 5.15 eV (5.8 across c and 3.6 along c). The plasmon is given for light polarised across c, where the crystal conducts best. With the transitions between bands, the lowest plasmon lies at 9.22 eV, where that polarisation's ε₁ rises through zero and ε₂, with the free electrons' part, is 1.6.", "Up to 8 eV, the mean ε₂ of the transitions between bands has a local peak of 5.9 at 4.8 eV. For light polarised across c, the ε₂ of the transitions between bands is already over 1 at 0.3 eV, the lowest energy that is looked at, so no onset is given. A clear window, in which it stays under 1 just above the plasmon, is looked for only where the plasmon lies under 5 eV.", "At 633 nm, depending on the polarisation, it reflects 66% across c and 75% along c, a contrast of 9 points.", "The absorption of a small sphere of it in water has no strong, clear peak between 0.5 and 5 eV, but rises to 87 μm² per μm³ by 5 eV. The sphere's plasmon needs ε₁ near −3.5 and a small ε₂.", "From 4.28 eV to 4.74 eV, ε₁ is negative for one polarisation and positive for another, and that is the widest of several such stretches. But to count as hyperbolic it has to be larger in size than ε₂ in both, and no such range is 0.05 eV wide. Within that stretch it comes nearest at 4.44 eV, where ε is −1.7 + 4.7i across c and 1.1 + 5.3i along c.", "The remaining notes are on the crystal's structure and ground state.", "Another structure of this formula, one from Alexandria in space group Ibam, lies 68 meV per atom below the crystal."]}, "run_times": {"this_property": ["r²SCAN single point with independent-particle optics (10 atoms, 294 k-points, 147-point k-mesh for the optics, 143 bands, k·p interpolation between the k-points): 2.4 min on 4 vCPUs (Intel Xeon)."]}}